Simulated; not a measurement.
{"formula": "ScNiSb", "space_group": "F-43m", "property": "dielectric response", "method": {"name": "r²SCAN perturbation theory, at 0 K", "program": "dft", "known_error": "In our tests against measurements, in r²SCAN, electronic permittivities over 5, in transition metals' compounds, were typically 16% too high (12 crystals), and static ones from 20 to 40 were 16% off (20, mostly measured at room temperature)."}, "notes": ["In our tests on crystals that have gaps under 1.5 eV and no Pb or Bi, the electronic permittivity was up to 40% off.", "The indices and the reflectance, at normal incidence, hold well below the gap and above the vibrations, and the polarisability is by Clausius and Mossotti's relation.", "The listed frequencies are harmonic, at Γ and transverse, with each degenerate set given once. Stability away from Γ wasn't calculated.", "The static permittivity is for a cell that keeps its shape, so it leaves out any part from a piezoelectric strain.", "The values leave out spin–orbit coupling."], "caution": "Some of these results are doubtful; see the notes after them.", "values": {"static_permittivity": 20.7, "electronic_permittivity": 16.6, "ionic_permittivity": 4.09, "refractive_index": 4.07, "principal_refractive_indices": [4.073, 4.073, 4.073], "birefringence": 0.0, "reflectance_below_the_gap": 0.367, "electronic_polarisability_Å3_per_formula_unit": 11.2, "static_permittivity_tensor": [[20.7, 0, 0], [0, 20.7, 0], [0, 0, 20.7]], "electronic_permittivity_tensor": [[16.6, 0, 0], [0, 16.6, 0], [0, 0, 16.6]], "born_charges_e": [{"site": "Sc", "mean": 2.15}, {"site": "Ni", "mean": -2.83}, {"site": "Sb", "mean": 0.68}], "infrared_active_frequencies_cm-1": [200, 244], "permittivity_that_each_adds": [1.53, 2.56], "other_optical_frequencies_cm-1": [], "highest_polar_longitudinal_frequency_cm-1": 265}, "structure": {"cell": {"a": 6.077}, "sites": [["Sc", "4a", 0, 0, 0], ["Ni", "4c", 0.25, 0.25, 0.25], ["Sb", "4b", 0.5, 0.5, 0.5]], "relaxed_in": "r²SCAN", "starting_structure": "a calculated one from the Materials Project"}, "ground_state": {"method": "r²SCAN", "program": "dft", "energy_above_hull_meV_per_atom": 0, "magnetic_order": "none"}, "notes_on_the_results": {"notes": ["The k-mesh may be coarse for the vibrations. It wasn't refined further, since a small error in their forces would change the static permittivity by under 4%.", "The least direct gap is only 1.33 eV in r²SCAN, whose gaps are usually too narrow, so the electronic permittivity and the figures that follow from it may be too large. In our tests r²SCAN's ε∞ was 7% above measurement in GaAs, but 29% in Cu₂O, whose band edge has d states.", "Of the 4.09 that the ions add to the mean permittivity, 2.56 comes from the vibration at 244 cm⁻¹ (kinetic energy 77% Sc and 16% Ni) and 1.53 from that at 200 cm⁻¹ (57% Ni and 40% Sb). The polar vibrations' mean frequency, weighted by what each adds and taken over inverse squares, is 225 cm⁻¹.", "The lowest optical vibration's kinetic energy is 57% Ni and 40% Sb, and the highest one's 77% Sc and 16% Ni.", "The remaining notes are on the crystal's structure and ground state.", "Without spin–orbit coupling, a narrow gap in r²SCAN of a compound of Sb, Te, Hg or Tl can be too wide as well as too narrow."]}, "run_times": {"this_property": ["r²SCAN DFPT Γ-point phonons, permittivity and Born charges with their ground state (3 atoms, 7×7×7 k-mesh, 7×7×7 k-mesh for the density and further k-points of its own for the field's response): 14 s on 4 vCPUs (AMD EPYC)."]}}